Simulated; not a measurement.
{"formula": "C2H3N5O2", "space_group": "P2_12_12_1", "property": "Bader charges", "method": {"name": "r²SCAN+rVV10, with Bader's analysis of the density", "program": "our DFT code", "known_error": "In our tests on over 100 crystals, our DFT code's and VASP's mean charges of an element differed by 0.01 e in the median, and by about 0.3 e at most, in perchlorates, where our DFT code's match a calculation with all the electrons."}, "notes": ["Sites are numbered by element in the order of the structure's list, and are given only where an element's atoms differ by 0.05 e or more.", "A Bader charge is not an oxidation state: in a salt it's usually smaller, and in an alloy it also counts how the atoms share the space.", "Our own script averages the atoms' charges, and gives any maximum of the density on a bond between two like atoms of a non-metal or metalloid to those atoms.", "The remaining notes are on the crystal's structure and ground state.", "In a crystal of molecules, the gap in r²SCAN+rVV10 was typically 35 to 45% narrower than by G₀W₀ in our tests."], "structure": {"cell": {"a": 3.406, "b": 9.293, "c": 13.967}, "sites": [["C", "4a", 0.0615, 0.1982, 0.3955], ["C", "4a", 0.2031, 0.0064, 0.844], ["H", "4a", 0.0215, 0.8102, 0.1044], ["H", "4a", 0.0733, 0.0905, 0.8007], ["H", "4a", 0.1972, 0.8963, 0.4807], ["O", "4a", 0.0533, 0.0245, 0.156], ["O", "4a", 0.1716, 0.793, 0.5827], ["N", "4a", 0.032, 0.1086, 0.4673], ["N", "4a", 0.1606, 0.7931, 0.7375], ["N", "4a", 0.1797, 0.9832, 0.4336], ["N", "4a", 0.2312, 0.1407, 0.1577], ["N", "4a", 0.2225, 0.1309, 0.3179]], "relaxed_in": "r²SCAN+rVV10", "starting_structure": "a measured one from the Crystallography Open Database"}, "values": {"mean_charges_e": {"C": 1.06, "H": 0.36, "O": -0.56, "N": -0.42}, "charges_of_unlike_sites_e": {"H1": 0.24, "H2": 0.27, "H3": 0.58, "N1": -0.71, "N2": -0.14, "N3": -0.88, "N4": 0.63, "N5": -0.98}, "mean_basin_volumes_Å3": {"C": 7.9, "H": 3.5, "O": 15.2, "N": 10.8}}, "ground_state": {"method": "r²SCAN+rVV10", "program": "our DFT code", "energy_above_hull_meV_per_atom": 576, "magnetic_order": "none"}, "notes_on_the_results": {"notes": ["The remaining notes are on the crystal's structure and ground state.", "Its volume ends 6% smaller than in the measured structure from which it began. The calculation leaves out thermal and zero-point expansion.", "Another structure of this formula, a measured one (COD 4037665) in space group Iba2, made of separate C₂H₃O₂N₅ molecules whose atoms are bonded differently, lies 22 meV per atom below the crystal."]}, "run_times": {"this_property": ["Our DFT code, r²SCAN+rVV10 single point with Bader charges (48 atoms, 84 k-points): 34 s on 16 vCPUs (AMD EPYC)."]}}